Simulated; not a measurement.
{"step": "SiH3Cl* → SiH3* + Cl*", "covered_by": "iPr-amd*, 2 in the cell, or 1.3 a nm²", "abbreviations": {"iPr-amd": "N,N'-diisopropylacetamidinate, C8H17N2"}, "face": "CoSi₂(111)", "about": "Part of a network of reactions for the thermal atomic layer deposition of CoSi2 on itself. The slab was cut from the crystal at rev-vdW-DF2's lattice (a = 5.349 Å), and is 10.7 Å thick, with its lowest 50% of atoms held and Si outermost. In rev-vdW-DF2 it had the lowest surface energy of 18 endings of 9 low-index faces that aren't polar, each in its smallest cell, at chemical potentials midway between those of the film's equilibria with its two neighbouring solids. In rev-vdW-DF2's tests of this slab with Cl, CO and an adatom, a finer k-mesh than the energies' moved an energy of adsorption by up to 0.02 eV (1.6%), a wider cell (where the site was the same) by 0.01 eV (1.2%), and more held layers by 0.09 eV (7.5%), where the percentages are of those energies' mean size.", "method": "Plane-wave PAW DFT in our DFT code. rev-vdW-DF2 made the structures and vibrations, from starts that learned potentials proposed, and r²SCAN+rVV10, optB88-vdW and RPBE are single points on those structures. optB88-vdW is close kin to rev-vdW-DF2, so their agreement shows little. RPBE has no dispersion, so it binds large fragments too weakly, to the slab and to each other. A star marks what is adsorbed. Energies are electronic, with no zero-point energy unless they say so. PET-MAD ran with D3 dispersion. The slab is Co48Si96, with its lowest 72 atoms held, in a cell of 1.49 nm² by 30 Å, with a dipole correction. Its k-mesh is 2×2 shifted for structures and 3×3 shifted for energies, which are extrapolated from a Gaussian smearing of 0.2 eV. Each energy had a search for lower electronic states. rev-vdW-DF2's also tested for a magnet, and the other methods have spin only where it found one. In a bond or a structure the slab's atoms are marked (s) and the layer's (l), and z is from the slab's highest atom under the layer alone. Atoms count as bonded within 1.22 times the sum of their covalent radii plus 0.1 Å, and hollows of different stacking aren't told apart. Wavenumbers are with the slab held still, so by the reduced mass the stretch of a bond to one of its atoms is too low, by up to about half where that atom is much the lighter. The layer is held still too, so the stretch of a heavy atom's bond to one of its light atoms can be several times too low. The layer's copies are spectators, and whatever the equation names is added to them. Every structure has that same count, which stay whole on the slab but are arranged anew, and its energy is taken against the layer alone, as its own search arranged it, which needn't be the lowest way. What is added can squeeze the spectators into the rest of a small cell, which can cost more than on a wide face at this coverage. Only a metal atom that is added, bare or in a complex, may bond to spectators, and not if one of its ligands is their like. Any other bond to one counts as another species, and so as another step. Whether such a layer would form, or last at a process's temperature, isn't tested here. Each reactant and product is at its lowest found, in a cell of its own with the whole layer. But SiH3Cl* was sought by landing the free molecule, so a lower form may lie behind a barrier. A path may pass through such a form, and the values still count from the given one.", "the_layer_alone_in_rev-vdW-DF2": {"copies_by_their_bonds": {"N to 1 Co; N to 1 Si": 2}}, "search": "The learned potential PET-MAD began 36 scans and 80 guesses with the bonds half made, tried tops in 96 further arrangements of the spectators, and refined the lowest. DFT tried 2 of its lowest paths, and a lower one may exist. Moves between sites, of the spectators too, are taken to be faster than the step.", "known_errors": ["Against 15 barriers of small molecules on Ru, Rh, Ir and NiAl, derived from measurements (three are those of functionals that match molecular beams, one of them RPBE), the mean absolute error was 0.41 eV (46% of the mean size) in rev-vdW-DF2, 0.50 (55%) in r²SCAN+rVV10, 0.35 (39%) in optB88-vdW and 0.16 (18%) in RPBE. On average rev-vdW-DF2 put the 7 from the gas 0.56 eV (77%) too low, the 5 splittings on the surface 0.29 eV (31%) too low and the 3 recombinations 0.28 eV (22%) too high. In rev-vdW-DF2, 29 differences between them of over 0.2 eV (0.87 on average) were 58% off, and 86% had the right sign. So rev-vdW-DF2 missed our pass mark (0.2 eV and 25%, with differences under 50% off and 85% right in sign). RPBE met it. Trends between faces are barely tested. No measured case had a halogen, a precursor or a large ligand, or was on Mo or a silicide.", "That check is of clean faces. Among spectators only two values were checked, water's binding among O on Ru and CO's barrier to burning among O on Rh (with 0.44 of a layer, against the measured 0.5), and the mean absolute error was 0.18 eV (20% of the mean size) in rev-vdW-DF2, 0.33 (37%) in r²SCAN+rVV10, 0.18 (21%) in optB88-vdW and 0.27 (30%) in RPBE. These are too few for a pass.", "A lower arrangement may exist. A fragment that is no step's reactant has seldom had such a start.", "Of 161 random states and tops on covered faces, a search twice as long from another seed found one lower by over 0.1 eV for 29 (18%), by 1.12 eV at most, and only a higher one for 25. It found one for 1 of the 2 that had none.", "In 14 random cases with no spin in the narrower cells, VASP's r²SCAN+rVV10 gave the saddles' heights over their two ends within 0.008 eV of this program's on average (1.0% of their mean size), and 0.04 eV at worst."], "outcome": "The top is a saddle that was converged on DFT's forces, with a negative curvature along its mode. DFT relaxations from its two sides gave the structures before and after it. Those could stop at 0.05 eV/Å, so either may be a shelf and no true minimum.", "top_above_the_reactants_eV": {"covered": {"rev-vdW-DF2": 0.84, "r²SCAN+rVV10": 0.8, "optB88-vdW": 0.92, "RPBE": 1.43, "range": "0.63 eV, 63% of their mean size (0.12 eV without RPBE)"}, "clean": {"rev-vdW-DF2": 0.76, "r²SCAN+rVV10": 0.8, "optB88-vdW": 0.83, "RPBE": 1.0}}, "top_above_the_free_molecule_eV": {"covered": {"rev-vdW-DF2": 0.46, "r²SCAN+rVV10": 0.4, "optB88-vdW": 0.43, "RPBE": 1.86, "range": "1.46 eV, 185% of their mean size (0.06 eV without RPBE)", "signs": "agree"}, "clean": {"rev-vdW-DF2": 0.46, "r²SCAN+rVV10": 0.5, "optB88-vdW": 0.47, "RPBE": 1.14}}, "top_above_the_products_eV": {"covered": {"rev-vdW-DF2": 1.54, "r²SCAN+rVV10": 1.73, "optB88-vdW": 1.48, "RPBE": 1.89, "range": "0.41 eV, 25% of their mean size (0.25 eV without RPBE)"}, "clean": {"rev-vdW-DF2": 1.53, "r²SCAN+rVV10": 1.83, "optB88-vdW": 1.45, "RPBE": 1.46}}, "reaction_energy_eV": {"covered": {"rev-vdW-DF2": -0.7, "r²SCAN+rVV10": -0.93, "optB88-vdW": -0.56, "RPBE": -0.45, "range": "0.48 eV, 73% of their mean size (0.37 eV without RPBE)", "signs": "agree"}, "clean": {"rev-vdW-DF2": -0.78, "r²SCAN+rVV10": -1.03, "optB88-vdW": -0.62, "RPBE": -0.46}}, "rise_of_the_top_from_the_clean_face_eV": {"rev-vdW-DF2": 0.0, "r²SCAN+rVV10": -0.1, "optB88-vdW": -0.04, "RPBE": 0.73, "range": "0.83 eV, 382% of their mean size (0.10 eV without RPBE)", "signs": "differ, but only by RPBE's"}, "rates": {"about": "By transition-state theory, at kT/h over the highest in free energy of the top and the two sides, with no tunnelling, diffusion or count of equivalent paths. Where two fragments meet, a constant is per site, and is to be multiplied by both coverages. The adsorbate's atoms vibrate harmonically on a rigid slab, with imaginary modes and those under 50 cm⁻¹ raised to that, which understates the entropy of what is loosely bound. They leave out the layer's own vibrations and the entropy of its arrangements.", "°C": [200, 300, 400], "forward": {"rev-vdW-DF2_zero_point_change_to_the_top_eV": -0.05, "rev-vdW-DF2_prefactor_over_the_top_at_300_°C_per_s": "8.7e+11", "log10_rate_constant_per_s": {"rev-vdW-DF2": [3.5, 4.9, 6.0], "r²SCAN+rVV10": [3.9, 5.3, 6.3], "optB88-vdW": [2.6, 4.3, 5.4], "RPBE": [-2.9, -0.3, 1.6], "range": [6.8, 5.6, 4.7], "range_without_RPBE": [1.3, 1.0, 0.9]}}, "backward": {"rev-vdW-DF2_zero_point_change_to_the_top_eV": 0.01, "rev-vdW-DF2_prefactor_over_the_top_at_300_°C_per_s": "8.1e+12", "log10_rate_constant_per_s": {"rev-vdW-DF2": [-3.6, -0.7, 1.3], "r²SCAN+rVV10": [-5.6, -2.4, -0.1], "optB88-vdW": [-3.0, -0.2, 1.8], "RPBE": [-7.3, -3.8, -1.3], "range": [4.3, 3.6, 3.1], "range_without_RPBE": [2.6, 2.2, 1.9]}}, "from_the_gas": {"about": "Of an ideal gas that is trapped at every collision, and then either leaves or takes this step, on 15 sites a nm². It assumes a free way to where the path begins, which may be a ready hole in the layer, so the real chance may be orders of magnitude lower.", "collisions_per_site_and_s_at_10_Pa": [9900.0, 9000.0, 8300.0], "log10_chance_per_collision_if_the_way_in_is_free": {"rev-vdW-DF2": [-8.6, -7.6, -6.9], "r²SCAN+rVV10": [-8.0, -7.1, -6.5], "optB88-vdW": [-8.3, -7.3, -6.7], "RPBE": [-23.6, -20.0, -17.4], "range": [15.6, 12.9, 10.9], "range_without_RPBE": [0.6, 0.5, 0.4]}}}, "in_rev-vdW-DF2": {"apart": {"SiH3Cl*": "no bond to the slab", "Cl*": "Cl to 1 Si", "SiH3*": "Si to 1 Co and 1 Si; H to 1 Si"}, "along_the_path": {"before": {"eV_against_the_top_on_the_structures_mesh": -0.67, "parting_Si1–Cl5_Å": 2.08, "bonded": "it lies clear of the slab"}, "top": {"eV_against_the_top_on_the_structures_mesh": 0.0, "parting_Si1–Cl5_Å": 2.36, "bonded": "Si to 1 Si"}, "after": {"eV_against_the_top_on_the_structures_mesh": -0.98, "parting_Si1–Cl5_Å": 3.41, "bonded": "Si to 1 Si; Cl to 1 Co and 1 Si"}}, "at_the_top": {"bonds_to_the_slab_Å": {"Si1–Si(s)": [2.5]}, "own_bonds_Å": {"Si1–H2": 1.5, "Si1–H3": 1.55, "Si1–H4": 1.5, "Si1–Cl5": 2.36}, "bader_charge_e": -0.47, "bader_charges_e": {"Si1": 2.19, "H2": -0.66, "H3": -0.64, "H4": -0.66, "Cl5": -0.7}, "work_function_eV": {"the_layer_alone": 3.42, "with_it": 3.67}, "wavenumbers_cm-1": "27i 67 77 87 135 258 325 592 632 803 946 969 1759 2067 2087", "to_the_nearest_spectators_Å": ["Cl5–C(l) 3.51", "Cl5–C(l) 3.51"], "structure_Å": "Si1 0.00 0.00 2.35; H2 -1.01 0.73 3.18; H3 0.72 1.22 1.71; H4 1.14 -0.54 3.16; Cl5 -1.18 -2.01 2.75; Si(s) -0.43 -0.70 -0.02; C(l) 1.39 -4.37 3.09; C(l) -4.51 -0.96 3.09"}}, "notes": ["Some of the clean face's values are from a cell of another width.", "The two faces' tops are bound in unlike ways, so their difference includes a change of path.", "In RPBE the reactant lies above the free molecule at this structure, so barriers and rates from that state mean little there."], "run_times": ["a search for a fragment's layers with the learned potential PET-MAD (279 atoms): 5,493 s on 16 vCPUs (AMD EPYC).", "anneals by molecular dynamics, and relaxations with a learned potential, and not DFT (198 atoms): 154 s on one shared H100.", "relaxations with a learned potential, and not DFT (198 atoms): 2 s on one shared H100.", "rev-vdW-DF2 relaxation of a slab in our DFT code, 4 runs (198 atoms): 214 to 551 s each on 16 vCPUs (AMD EPYC).", "rev-vdW-DF2 single point on a slab in our DFT code, with a search for lower electronic states, 3 runs (198 atoms): 85 to 1,160 s each on 16 vCPUs (AMD EPYC).", "a search for a fragment's poses with the learned potential PET-MAD (149 atoms): 309 s on 16 vCPUs (Intel Xeon).", "a search for a step's saddles with the learned potential PET-MAD, 2 runs (149 to 203 atoms): 2,426 to 13,682 s each on 16 vCPUs (AMD EPYC, Intel Xeon).", "a search for a fragment's poses among spectators with the learned potential PET-MAD (203 atoms): 1,404 s on 16 vCPUs (Intel Xeon).", "rev-vdW-DF2 search for a saddle and its ends in our DFT code, with the learned potential PET-MAD choosing the steps (203 atoms): 4,111 s on 16 vCPUs (AMD EPYC).", "r²SCAN+rVV10 single point on a slab in our DFT code, with a search for lower electronic states (198 atoms): 479 s on 16 vCPUs (Intel Xeon).", "optB88-vdW single point on a slab in our DFT code, with a search for lower electronic states (198 atoms): 148 s on 16 vCPUs (AMD EPYC).", "RPBE single point on a slab in our DFT code, with a search for lower electronic states (198 atoms): 284 s on 16 vCPUs (Intel Xeon).", "rev-vdW-DF2 single point on a slab in our DFT code, with a search for lower electronic states (203 atoms): 305 s on 32 vCPUs (AMD EPYC).", "r²SCAN+rVV10 single point on a slab in our DFT code, with a search for lower electronic states (203 atoms): 335 s on 32 vCPUs (AMD EPYC).", "optB88-vdW single point on a slab in our DFT code, with a search for lower electronic states (203 atoms): 78 s on 32 vCPUs (AMD EPYC).", "RPBE single point on a slab in our DFT code, with a search for lower electronic states (203 atoms): 55 s on 32 vCPUs (AMD EPYC).", "rev-vdW-DF2 force constants of an adsorbate by finite differences in our DFT code (203 atoms): 868 s on 16 vCPUs (AMD EPYC)."]}